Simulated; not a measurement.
{"formula": "Ra2In2O5", "space_group": "Ima2", "property": "point defect", "of": {"defect": "Mg on In's site", "site": ["In", "4b", 0.25, 0.5599, 0.0163]}, "method": {"name": "r²SCAN supercell at one k-point, searched from several starting structures in PBEsol, relaxed in VASP, given its energies by single points in our DFT code, corrected for its size, and set against HSE06's band edges", "program": "VASP 6.6.1 for the supercells' structures, with our DFT code for their energies, our DFT code for the band edges and the permittivity, and pydefect 0.10.1 for the correction", "known_error": "Twenty-four acceptors' levels were 0.26 eV from measured ones on average, and mostly too deep, and localised holes were up to 0.8 eV too deep; formation energies were 0.5 eV off for Schottky and Frenkel pairs, nearly all in halides, and a like calculation of neutral oxygen vacancies was 0.8 eV off. All those tests but the oxygen vacancies' had VASP's energies for the supercells, and not our DFT code's. The cells weren't relaxed again in our DFT code, which would usually change the energies only slightly. A capture's relaxation and emission peak are more sensitive to that."}, "notes": ["Only the nearest neighbours are listed, so longer bonds may be left out.", "The remaining notes are on the crystal's structure and ground state.", "Nearly all the compounds of Ra from which the hull is built are copies of like elements' compounds, so a missing competing phase is likelier than usual.", "The gap of an oxide of Zn, Cd, In or tetravalent Sn in r²SCAN is often half the real one."], "caution": "Some of these results are doubtful; see the notes after them.", "values": {"host_band_gap_eV": 1.89, "stable_charges": null, "transition_levels": [{"charges": "0/-1", "above_valence_band_eV": null, "below_conduction_band_eV": null}], "formation_energy_with_fermi_level_at_valence_band_top_eV": {"+1": null, "0": 1.09, "-1": 1.83}, "formation_energy_with_fermi_level_in_mid_gap_eV": 0.89, "growth_for_these_energies": {"favours_the_defect": "most", "chemical_potentials_from_elements_at_0_K_eV": {"Mg": -4.85, "In": -3.1}, "in_equilibrium_with": ["the phases into which the crystal would decompose, in its place", "O₂ gas at 1000 K and 1 bar", "solid Ra₃In₄O₉ (structure by analogy)", "solid Ra₃In₂O₆ (structure by analogy)", "solid MgO from the Materials Project"]}, "unpaired_electrons": {"0": 1, "-1": 0}, "capture_of_a_carrier": {"charge_before": 0, "captures": "electron", "zero_phonon_line_eV": 1.15, "relaxation_energy_eV": 0.92, "mean_phonon_energy_meV": 35, "huang_rhys_factor": 26.4, "classical_barrier_to_nonradiative_capture_eV": 0.02, "emission_peak_if_radiative_eV": null, "emission_width_at_300_K_eV": null}}, "structure": {"cell": {"a": 16.945, "b": 6.203, "c": 6.092}, "sites": [["Ra", "8c", 0.1112, 0.0101, 0], ["In", "4a", 0, 0, 0.4961], ["In", "4b", 0.25, 0.5599, 0.0163], ["O", "4b", 0.25, 0.6521, 0.3433], ["O", "8c", 0.0064, 0.7459, 0.2497], ["O", "8c", 0.1366, 0.0491, 0.4784]], "relaxed_in": "r²SCAN", "starting_structure": "a guess, made by putting other elements into another crystal's structure, with its cell estimated from like compounds, by learned potentials and a fit to DFT's volumes"}, "ground_state": {"method": "r²SCAN", "program": "our DFT code", "energy_above_hull_meV_per_atom": 10, "magnetic_order": "none"}, "notes_on_the_results": {"notes": ["Charges from +3 to −1 were calculated, in a supercell of 72 atoms whose images lie 9.5 Å apart. There, at one mean-value k-point, away from Γ, VASP relaxed 16 defect structures with PBEsol, and then, with r²SCAN, the best at each charge that the defect held. A relaxation stops, often at its first step in the second functional, once it is predicted to gain under 4 meV more in the first or 8 meV in the second, and that gain is counted. One that runs out of steps may have up to 50 meV left. The size correction (after Kumagai and Oba) uses a static permittivity of 13.5 to 16.4 by axis. Of two sites it is on the one that is lowest at a charge of −1, by 0.33 eV in PBEsol. Its other charges were started only there, and on another site its levels may differ.", "Aligned by the mean electrostatic potential, HSE06's valence-band top lies 0.56 eV below r²SCAN's, and its conduction-band bottom 0.17 eV above r²SCAN's, whose gap is 1.15 eV with the supercell's settings. These values leave out spin–orbit coupling, which hardly changes the ground state's gap. Unless it is said below, a deep level stays put while those edges move, so its depth changes by that edge's shift.", "The formation energies and levels are from single points in our DFT code with r²SCAN, at the same k-point, on the structures that VASP relaxed: the perfect cell's and the defect's at charges of +1, 0 and −1, and also as the trapped hole distorts it. The elements' energies are our DFT code's too, as the chemical potentials are. The structures, the spins, the orbitals that decide which states count and the relaxation that follows a capture are VASP's. So are r²SCAN's own gap and band edges above.", "At the level (0/−1) the hole is localised on a single O (one with 1 In, 1 Mg and 4 Ra neighbours). Its energy is taken from the orbital that it empties, in the distorted cell with that orbital filled, since r²SCAN would spread it out, and moves with the valence-band top from r²SCAN to HSE06. It isn't known whether the defect can turn positive, since no starting structure put a second hole into the first one's distortion.", "At a charge of −1, it has 4 O at 1.95 to 2.03 Å, where In had 4 O at 2.06 Å. At a charge of 0 the defect has the localised hole. 79% of its orbital is on one O, with 7% on another O nearby. The first O's bond to Mg, of 2.03 Å, hardly changes, its bond to In, of 2.27 Å, lengthens by 0.54 Å, and its 4 bonds to Ra, of 2.77 to 3.37 Å, change by between −0.03 and +0.20 Å. The O moves 0.31 Å relative to those neighbours.", "At a charge of +1 it or the atoms near it can rearrange, but the best such structure that was found didn't come out stable: it has 4 O at 1.86 to 1.99 Å, where In had 4 O at 2.06 Å, and lies 0.5 Å off the site, and one O atom has moved 1.4 Å off its site, and two O have formed a bond of 1.53 Å.", "These energies put the crystal 10 meV per atom above its competing phases of other formulas, which is within the functional's error, so it is taken as level with them, which narrows the chemical potentials' range or fixes them.", "At a charge of 0 the defect can capture an electron from the conduction-band bottom, which frees 1.15 eV. The atoms then move, by 4.7 amu^½ Å in mass-weighted distance, and give 0.92 eV to phonons, so the emission peaks at 0.23 eV. Of that relaxation, 0.29 eV is the correction for the cell's size, mostly for the ions' polarisation beyond it. The motion and its forces are only those within the cell. By the forces that set off that motion, the phonons' mean energy is 35 meV, and so the Huang–Rhys factor is 26. That makes the band 0.42 eV wide at half its height in the cold, and 0.55 eV at 300 K. The two states' parabolas cross 0.02 eV up, which is the classical barrier to capture without light. Any error in HSE06's gap passes into these energies. Stiff modes rule the phonons' mean energy, so the Huang–Rhys factor is a lower bound. By these energies so much of what the capture frees goes to phonons that it would hardly give light, so its peak and width are only for information. In our tests in GaN, this method's emission peaks were 0.15 to 0.9 eV too low.", "O₂ is taken as no richer than at 1000 K and 1 bar, and all else is at 0 K. With the Fermi level less than 0.06 eV below the conduction-band bottom its energy is below zero, so it would form until it had pushed the Fermi level back.", "With two or more holes, this defect may have a lower structure than the search found, since two O atoms can then bond, and not every pair was tried. So the values that this is likeliest to change aren't given, and the others are for the structures that were found."]}, "run_times": {"this_property": ["Our DFT code, r²SCAN single point, 6 runs: from 44 s (18 atoms, 32 k-points) to 21 min (72 atoms, 1 k-point, spin-polarised) on 4 vCPUs (Intel Xeon), summing to 33 min.", "Our DFT code, HSE06 single point with band energies (18 atoms, 32 k-points, bands at 1 k-point): 2.8 min on 32 vCPUs (Intel Xeon).", "Our DFT code, r²SCAN single point with band energies, 2 runs (18 atoms, 64 k-points): 84 s (bands at 4 k-points) and 1.7 min (bands at 14 k-points) on 4 vCPUs (Intel Xeon).", "Our DFT code, r²SCAN DFPT Γ-point phonons, permittivity and Born charges with their ground state (18 atoms, 75 k-points, 192-point k-mesh for the field's response in a reduced basis): 44 min on 16 vCPUs (Intel Xeon).", "pydefect, finite-size charge corrections, 21 runs: 2 to 4 s each on 4 vCPUs, summing to 57 s.", "Its runs, timed or not, include those on the perfect crystal, and any on an element, but not those behind its hull of competing phases."]}}